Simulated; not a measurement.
{"formula": "TiSnO3", "space_group": "R-3", "property": "point defect", "of": {"defect": "Sn on Ti's site"}, "method": {"name": "r²SCAN+rVV10 supercell at one k-point, searched from several starting structures in PBEsol, corrected for its size, and set against HSE06's band edges", "program": "VASP 6.6.1, with our DFT code for the band edges and the permittivity, and pydefect 0.10.1 for the correction"}, "notes": ["Charges from +2 to −2 were calculated, in a supercell of 60 atoms whose images lie 10.1 Å apart. There, at one mean-value k-point, away from Γ, VASP relaxed 17 defect structures with PBEsol, and then, with r²SCAN+rVV10, the best at each charge that the defect held. A relaxation stops, often at its first step in the second functional, once it is predicted to gain under 4 meV more in the first or 8 meV in the second, and that gain is counted. One that runs out of steps may have up to 50 meV left. The size correction (after Kumagai and Oba) uses a static permittivity of 10 to 30 by axis.", "O₂ is taken as no richer than at 1000 K and 1 bar, and all else is at 0 K.", "An electron that might trap itself beside it wasn't sought. Only the nearest neighbours are listed, so longer bonds may be left out.", "The remaining notes are on the crystal's structure and ground state.", "The gap in r²SCAN+rVV10 is typically 20 to 30% too narrow, by our tests."], "caution": "Some of these results are doubtful; see the notes after them.", "values": {"host_band_gap_eV": 1.89, "stable_charges": [0], "transition_levels": [], "formation_energy_with_fermi_level_at_valence_band_top_eV": {"0": 0.66}, "formation_energy_with_fermi_level_in_mid_gap_eV": 0.66, "growth_for_these_energies": {"favours_the_defect": "most", "chemical_potentials_from_elements_at_0_K_eV": {"Sn": 0.0, "Ti": -4.28}, "in_equilibrium_with": ["the phases into which the crystal would decompose, in its place", "solid SnO₂ from the Materials Project", "solid TiO₂ from the Materials Project"]}}, "structure": {"cell": {"a": 5.061, "c": 20.541}, "sites": [["Ti", "6c", 0, 0, 0.1701], ["Sn", "6c", 0, 0, 0.393], ["O", "18f", 0.0012, 0.3554, 0.5519]], "relaxed_in": "r²SCAN+rVV10", "starting_structure": "a calculated one from the Materials Project"}, "ground_state": {"method": "r²SCAN+rVV10", "program": "our DFT code", "energy_above_hull_meV_per_atom": 27, "magnetic_order": "none"}, "notes_on_the_results": {"notes": ["Aligned by the mean electrostatic potential, HSE06's valence-band top lies 0.17 eV below r²SCAN+rVV10's, and its conduction-band bottom 0.53 eV above r²SCAN+rVV10's, whose gap is 1.19 eV with the supercell's settings. These values leave out spin–orbit coupling, which hardly changes the ground state's gap. Unless it is said below, a deep level stays put while those edges move, so its depth changes by that edge's shift.", "The defect is neutral at every Fermi level, with no level in the gap.", "At a charge of 0, it has 6 O at 2.04 Å, where Ti had 6 O at 1.92 to 1.99 Å.", "These energies put the crystal 27 meV per atom above its competing phases of other formulas, which is within the functional's error, so it is taken as level with them, which narrows the chemical potentials' range or fixes them.", "With the Fermi level at the valence-band top, the formation energy is 5.26 eV at a charge of +2. By these runs that charge is never stable, and in a larger cell the defect may not keep it."], "on_the_method": {"known_error": "This sort of defect wasn't checked systematically, but donors' levels deeper than 0.1 eV were 0.4 eV from measured ones on average, and anion vacancies' 0.6 eV; formation energies were 0.5 eV off for Schottky and Frenkel pairs, nearly all in halides, and a like calculation of neutral oxygen vacancies was 0.8 eV off."}}, "run_times": {"this_property": ["Our DFT code, r²SCAN single point, 2 runs (10 atoms): 6 s (81 k-points) and 10 s (256 k-points) on 4 vCPUs (AMD EPYC).", "Our DFT code, r²SCAN single point with band energies, 3 runs (10 atoms, 81 k-points): from 8 s (bands at 33 k-points) to 10 s (bands at 69 k-points) on 4 vCPUs (AMD EPYC), summing to 26 s.", "Our DFT code, HSE06 single point with band energies (10 atoms, 108 k-points, bands at 2 k-points): 52 s on 16 vCPUs (Intel Xeon).", "Our DFT code, r²SCAN single point with band energies (10 atoms, 196 k-points, bands at 4 k-points): 5 s on 4 vCPUs (AMD EPYC 9R45).", "Our DFT code, r²SCAN DFPT Γ-point phonons, permittivity and Born charges with their ground state (10 atoms, 108 k-points, further k-points of its own for the field's response): 67 s on 4 vCPUs (Intel Xeon 6975P-C).", "pydefect, finite-size charge corrections, 14 runs: 2 to 4 s each on 4 vCPUs, summing to 33 s.", "Its runs, timed or not, include those on the perfect crystal, and any on an element, but not those behind its hull of competing phases."]}}